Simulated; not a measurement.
{"formula": "C8H8Cu2N8", "space_group": "P2_1/c", "property": "point defect", "of": {"defect": "C vacancy", "site": ["C", "4e", 0.4382, 0.5622, 0.8049]}, "method": {"name": "DD-RSH-CAM supercell at one k-point, with the atoms held where r²SCAN+rVV10 left them after a search in PBEsol, and corrected for its size", "program": "VASP 6.6.1, with our DFT code for the band gap and the permittivities, and pydefect 0.10.1 for the correction"}, "notes": ["The exact exchange is cut off at 6.4 Å, the radius of a sphere of the supercell's volume, but the nearest images lie only 8.4 Å apart. A bond's or an ion's electrons spread over an Å or two, so they partly exchange with their own copies, which lowers the valence band, and can put a level in DD-RSH-CAM too high in the gap by perhaps 0.2 eV.", "The remaining notes are on the crystal's structure and ground state.", "The gap in r²SCAN+rVV10 is typically 20 to 30% too narrow, by our tests."], "caution": "Some of these results are doubtful; see the notes after them.", "structure": {"cell": {"a": 5.961, "b": 12.711, "c": 8.429, "beta": 118.93}, "sites": [["Cu", "4e", 0.038, 0.1526, 0.4962], ["C", "4e", 0.0302, 0.0286, 0.0878], ["C", "4e", 0.0597, 0.2461, 0.3364], ["C", "4e", 0.4382, 0.5622, 0.8049], ["C", "4e", 0.479, 0.1013, 0.2545], ["N", "4e", 0.0555, 0.2013, 0.7207], ["N", "4e", 0.2914, 0.5657, 0.1319], ["N", "4e", 0.304, 0.0234, 0.2118], ["N", "4e", 0.3176, 0.0388, 0.6004], ["H", "4e", 0.0227, 0.6115, 0.4368], ["H", "4e", 0.0694, 0.0083, 0.8468], ["H", "4e", 0.3504, 0.637, 0.8017], ["H", "4e", 0.4294, 0.1803, 0.202]], "relaxed_in": "r²SCAN+rVV10", "starting_structure": "a measured one from the Crystallography Open Database"}, "values": {"stable_charges": null, "transition_levels": null}, "ground_state": {"method": "r²SCAN+rVV10", "program": "our DFT code", "energy_above_hull_meV_per_atom": 247, "magnetic_order": "none"}, "notes_on_the_results": {"notes": ["Charges from +2 to −2 were calculated, in a supercell of 104 atoms whose images lie 8.4 Å apart. There, at one mean-value k-point, away from Γ, VASP relaxed 18 defect structures with PBEsol, and then, with r²SCAN+rVV10, the best at each charge that the defect held. A relaxation stops, often at its first step in the second functional, once it is predicted to gain under 4 meV more in the first or 8 meV in the second, and that gain is counted. One that runs out of steps may have up to 50 meV left. The size correction (after Kumagai and Oba) uses a static permittivity of 3.6 to 3.9 by axis. Of two sites it is on the one that is lowest at a charge of 0, by 1.54 eV in PBEsol. Its other charges were started only there, and on another site its levels may differ. Of the four sites that C has, only three were calculated.", "VASP then ran DD-RSH-CAM on five of the defect's structures and on the perfect cell, with the atoms held. Those are the states that were stable in r²SCAN or might become so, and the hybrid hasn't tested any other charge. The valence-band top is the perfect cell's highest level, moved by r²SCAN's step from its k-point to the true top, and the gap of 6.5 eV is DD-RSH-CAM's by our DFT code. DD-RSH-CAM's share of exact exchange falls from 100% at short range to 32% at long range, which is the inverse of the crystal's electronic permittivity, and is half way between at 0.4 Å. In our tests DD-RSH-CAM gives Cu₂O its measured gap, but makes those of CuCl, CuBr and CuI 0.5 to 0.8 eV too wide.", "Its levels in DD-RSH-CAM aren't settled, since not every run finished soundly.", "Counting from the valence-band top, the study from r²SCAN+rVV10's energies, in HSE06's gap of 4.1 eV, has (0/−1) at 2.13 eV. That puts (0/−1) 1.96 eV below HSE06's conduction-band bottom.", "These further numbers aren't settled. By DD-RSH-CAM's own states, at +1, 0, −1 and −2, (+1/0) lies 2.26 eV above the valence-band top, and (0/−1) lies 3.08 eV below the conduction-band bottom."], "on_the_method": {"known_error": "This sort of defect wasn't checked systematically, but donors' levels deeper than 0.1 eV were 0.4 eV from measured ones on average, and anion vacancies' 0.2 eV."}}, "run_times": {"this_property": ["Our DFT code, r²SCAN DFPT permittivity and Born charges with their ground state (52 atoms, 40 k-points, further k-points of its own for the field's response): 90 s on 16 vCPUs (Intel Xeon).", "Our DFT code, RPA@r²SCAN dielectric matrix at one q-point with its ground state (52 atoms, 2 k-points, 2,332 empty bands, 100 eV screening cutoff): 4.8 min on 16 vCPUs (Intel Xeon).", "Our DFT code, DD-RSH-CAM single point (52 atoms, 24 k-points): 4.8 min on 32 vCPUs (Intel Xeon).", "Our DFT code, DD-RSH-CAM's screened stand-in single point with band energies (52 atoms, 24 k-points, bands at 4 k-points): 5.5 min on 32 vCPUs (Intel Xeon).", "Our DFT code, r²SCAN single point, 2 runs (52 atoms): 8 s (24 k-points) and 11 s (90 k-points) on 16 vCPUs (AMD EPYC).", "Our DFT code, r²SCAN single point with band energies, 3 runs (52 atoms): from 10 s (24 k-points, bands at 22 k-points) to 23 s (24 k-points, bands at 60 k-points) on 16 vCPUs (AMD EPYC), summing to 43 s.", "Our DFT code, HSE06 single point with band energies (52 atoms, 24 k-points, bands at 4 k-points): 3.0 min on 32 vCPUs (AMD EPYC).", "Our DFT code, r²SCAN DFPT Γ-point phonons, permittivity and Born charges with their ground state (52 atoms, 40 k-points, further k-points of its own for the field's response): 3.8 min on 16 vCPUs (AMD EPYC).", "pydefect, finite-size charge corrections, 20 runs: 2 to 3 s each on 4 vCPUs, summing to 49 s.", "Its runs, timed or not, include those on the perfect crystal, and the semilocal search for the defect's structures."]}}